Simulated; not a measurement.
{"property": "capture of carriers at a defect's level", "host": "Hf₀.₅Zr₀.₅O₂ in hafnia's polar orthorhombic form, with Hf and Zr in alternate (001) planes", "formula": "HfZrO4", "space_group": "Pc", "defect": "Al on a site of Zr next to a vacancy of O", "symbol": "Al_Zr–v_O", "level": "(+1/0)", "lies_on": "site 4 of O's 4 kinds (2 Hf and 2 Zr at a mean 2.19 Å in the crystal)", "method": "Every value is calculated by DFT, and not measured, in our plane-wave PAW DFT code. Each is under its method's name: the screened hybrid HSE06; DD-r²SCAN, which is r²SCAN with a share of 1/ε∞ = 0.205 of unscreened exact exchange; the middle-range hybrid HISS; or plain r²SCAN, whose gap is too narrow. The cell has 144 sites, on r²SCAN's lattice, with one mean-value k-point and smooth cutoffs centred on 510 eV (HSE06 and HISS) and 540 eV (DD-r²SCAN and r²SCAN). Each charge's start came from a search of many sites, shapes and spins in r²SCAN and HSE06, on an earlier build. HSE06 relaxed those starts. To find two states that a downhill path joins, one charge's structure is then given the other charge and relaxed. Each method relaxed both states at those spins, and followed each along the line through the minima, with closed shells kept unpolarised. Lower electronic states were searched for at both minima's structures, and not at the other points. The points take a looser SCF tolerance than the default, which moved a test's energy by under 0.2 meV. Where the carrier leaves its orbital on the defect, the difference of the two curves is extended as a straight line. Levels have Kumagai and Oba's correction (Phys. Rev. B 89, 195205), and count from that method's own band edges. The ions beyond the cell are added, as a second vibration that a point charge displaces, to the relaxation energies, Huang–Rhys factors, light, barriers and cross-sections. Cross-sections follow Alkauskas, Yan and Van de Walle (Phys. Rev. B 90, 075202), on each method's anharmonic curves. All take HSE06's electron–phonon coupling with the bands within 26 meV of the edge, uncorrected for the cell's charge, and a point charge's Sommerfeld factor at HSE06's harmonic mean mass. That analysis is by our own code. There is no spin–orbit coupling, dispersion term, vibrational entropy or narrowing of the gap by vibrations.", "lab_check": {"result": "This kind missed most of the marks that were set before it was compared with measurements. Only its levels passed. The figures are HSE06's, mostly for Si, Ge and GaN, and no gate oxide or silicon nitride was checked.", "levels": "Passed in HSE06 and DD-r²SCAN, and missed in the other two. 55 of 57 were found, and missed by 0.13 eV on average (10% of the gap), and by up to 0.67. DD-r²SCAN's missed by 0.13, HISS's by 0.18 and r²SCAN's by 0.28. Differences within a host missed by 0.14 eV, which is 90% of their mean size, though those over 0.2 eV had the right sign in 93% of pairs. The only three in oxides (Ga₂O₃ and ZnO) were all about 0.4 eV too shallow (34 to 71% of their depth). HSE06's gaps of GaN and AlN are 8% too narrow, and the other hybrids' 5 to 16% too wide. Oxides' gaps may be further off.", "relaxation_energies": "Missed. 20 were too large by 0.17 eV on average (53% of the measured mean), as an offset and not a factor, and the other hybrids' were larger still. In GaN about 0.07 eV of that comes from how the measured ones are defined. Changes within a host were good to 28%, and those over 0.1 eV had the right sign in 96% of pairs. Ten phonon energies were 37% too low, largely as they leave out the ions beyond the cell.", "light": "Missed. All 16 energies were too low, by 0.45 eV on average (17%; DD-r²SCAN's missed by 12% and HISS's by 11%) and by up to 1.3 in ZnO, though changes over 0.2 eV within a host all had the right sign. Ten widths in GaN were within 11% on average, but their order was unreliable.", "cross_sections": "Missed badly. 30 of 44 got a value. The 16 that release under three times their relaxation energy were off by a median factor of 10, and by up to 10⁵. The other 14 were off by a median factor of about 6,000, and by up to 10¹⁰ or more, nearly all too low, as were all 7 at attractive centres.", "barriers": "Missed. The cross-sections' own had a value for only 11, which missed by 0.02 eV on average, or as much as their size. Of the 16 classical barriers on the curves, 8 were under 0.1 eV, and the rest were 0.12 to 2.3 eV. So a high barrier or a small cross-section here doesn't show that the real capture is slow."}, "known_error": "A random sample, of 69 levels of 25 defects, was repeated in HSE06 in a cell about twice as large, at one k-point. In gaps over 2 eV the levels moved by 0.3% of the gap on average, the relaxation energies by 1.5% of their mean and the barriers by 5% of theirs. In narrower gaps those were 1.3%, 7% and 27%, the last mostly in a few cases. Cross-sections typically moved under twofold, but at worst by over 10⁵ (in Ge). By the later, fuller set of those repeats, about one in nine distances between the minima, and one in seven Huang–Rhys factors, moved by 10% or more. Searching 26 crossings in all coordinates changed their barriers by about 20% of their mean, and lowered 5 by over 0.1 eV. In a small cell, VASP's HSE06 repeated 172 sums of the two relaxation energies to 0.3% of their mean in the wider gaps, and to 0.5% in the narrower. In one more it ended in another electronic state, and was 55% higher. A barrier that rests on an extended curve is rough. Searching 61 defects again, with three times the random moves, found a lower state at 7 of their 183 stable charges (4%).", "definitions": "Q is the mass-weighted distance along the straight line from the higher charge's minimum (x = 0) to the lower's (x = 1). A charge's relaxation energy is its energy at the other's structure above its own minimum. Its phonon energy is from the cell's curvature along Q about that minimum, and its Huang–Rhys factor counts the phonons in its relaxation. A barrier on the curves is the least classical energy at which the two states meet, with the carrier at its band's edge. Tunnelling or a crossing off the line can make a real activation energy far lower, and a repulsive centre's field adds to it. Marcus's is (released − λ)²/4λ, for the mean relaxation energy λ, where the two are within twofold. A capture is inverted if it releases more than the final charge's relaxation energy. Light's energies are vertical ones, between the level and that band's edge. They're given where they lie in the gap and both charges keep the carrier on the defect, and don't show that it glows. A width is at half height, for a Gaussian. It takes one vibration along the line for all those in the cell, and so is narrower than they would give wherever soft and stiff ones both take part. A cross-section is for direct capture by many phonons alone, into one final structure, and is the coefficient over √(3kT/m), with the density-of-states mass. It leaves out capture through excited or hydrogen-like states, other vibrations, Auger capture and light, so a real one can be far larger. The carrier is taken to be in its band, though many oxides trap holes by themselves. A host's atom between the sites, with an empty site beside it, has sometimes just swung aside by about 1 Å, with its bonds whole. A small v is a vacancy.", "notes_with_values_in_HSE06_unless_they_name_another_method": ["In this host HSE06 traps a hole with no defect, about 0.35 eV from its band's edge. So a defect binds one only by as much as its level is deeper than that.", "Some of these results are doubtful; see the notes after them."], "band_gap_eV": {"HSE06": 5.62, "DD-r²SCAN": 6.33, "HISS": 6.49, "r²SCAN": 4.47}, "level_above_valence_band_eV": {"HSE06": 3.99, "DD-r²SCAN": 4.34, "HISS": 4.64, "r²SCAN": 3.18}, "distance_between_the_minima_u½Å": {"HSE06": 4.09, "DD-r²SCAN": 4.09, "HISS": 4.05, "r²SCAN": 4.04}, "longest_move_of_an_atom_Å": {"HSE06": 0.29, "DD-r²SCAN": 0.29, "HISS": 0.28, "r²SCAN": 0.28}, "part_of_each_relaxation_energy_from_ions_beyond_the_cell_eV": 0.29, "states": [{"charge": 1, "net_spin_μB": 0, "structure_in_HSE06": "One Al lies on a 7-fold site of Zr, with 6 O at 1.90 to 2.13 Å. A 4-fold site of O is empty, 2.51 Å from the Al.", "relaxation_energy_eV": {"HSE06": 1.29, "DD-r²SCAN": 1.34, "HISS": 1.4, "r²SCAN": 1.21}, "phonon_energy_meV": {"HSE06": 22, "DD-r²SCAN": 23, "HISS": 24, "r²SCAN": 22}, "Huang_Rhys_factor": {"HSE06": 49.0, "DD-r²SCAN": 50.0, "HISS": 51.0, "r²SCAN": 46.0}}, {"charge": 0, "net_spin_μB": 1, "structure_in_HSE06": "One Al lies on a 7-fold site of Zr, with 6 O at 1.90 to 2.14 Å. A 4-fold site of O is empty, 2.51 Å from the Al.", "relaxation_energy_eV": {"HSE06": 1.3, "DD-r²SCAN": 1.37, "HISS": 1.42, "r²SCAN": 1.19}, "phonon_energy_meV": {"HSE06": 25, "DD-r²SCAN": 25, "HISS": 26, "r²SCAN": 24}, "Huang_Rhys_factor": {"HSE06": 45.0, "DD-r²SCAN": 46.0, "HISS": 47.0, "r²SCAN": 41.0}}], "electron_capture": {"reaction": "Al_Zr–v_O(+1) + e⁻ → Al_Zr–v_O(0)", "centre": "attractive", "energy_released_eV": {"HSE06": 1.63, "DD-r²SCAN": 2.0, "HISS": 1.86, "r²SCAN": 1.29}, "barrier_rests_on_an_extended_curve_in": "HSE06, DD-r²SCAN, HISS and r²SCAN", "barrier_on_the_curves_eV": {"HSE06": 0.03, "DD-r²SCAN": 0.09, "HISS": 0.04, "r²SCAN": 0.0}, "Marcus's_barrier_eV": {"HSE06": 0.02, "DD-r²SCAN": 0.08, "HISS": 0.03, "r²SCAN": 0.0}, "emitted_light_eV": {"HSE06": 0.32, "DD-r²SCAN": 0.63, "HISS": 0.43, "r²SCAN": 0.1}, "its_width_at_0_K_eV": {"DD-r²SCAN": 0.49}, "absorbed_light_that_frees_the_carrier_eV": {"HSE06": 2.92, "DD-r²SCAN": 3.33, "HISS": 3.26, "r²SCAN": 2.5}, "doubts_on_the_cross_section": "A value over 2.4e-14 cm² passes what s-wave scattering allows at 300 K, so it only shows that the capture is very fast.", "direct_multiphonon_cross_section_at_300_K_cm²": {"HSE06": 1.3e-13, "DD-r²SCAN": 2.5e-14, "HISS": 8.4e-14, "r²SCAN": 2.5e-13}, "its_range_among_the_hybrids_in_decades": 0.7, "in_HSE06": {"coupling_eV_per_u½Å": 0.024, "coupling_taken_at": "Al_Zr–v_O(0)", "Sommerfeld_factor_at_300_K": 9.2, "coefficient_at_300_K_cm³_per_s": 1.1e-06, "cross_section_cm²": {"150 K": 2.2e-13, "450 K": 9.6e-14}, "its_activation_energy_near_300_K_eV": -0.02}}, "hole_capture": {"reaction": "Al_Zr–v_O(0) + h⁺ → Al_Zr–v_O(+1)", "centre": "neutral", "energy_released_eV": {"HSE06": 3.99, "DD-r²SCAN": 4.34, "HISS": 4.64, "r²SCAN": 3.18}, "barrier_on_the_curves_eV": {"HISS": "over 2.5"}, "Marcus's_barrier_eV": {"HSE06": 1.4, "DD-r²SCAN": 1.65, "HISS": 1.84, "r²SCAN": 0.81}, "emitted_light_eV": {"HSE06": 2.7, "DD-r²SCAN": 3.0, "HISS": 3.24, "r²SCAN": 1.96}, "its_width_at_0_K_eV": {"HSE06": 0.5, "DD-r²SCAN": 0.51, "HISS": 0.52, "r²SCAN": 0.49}, "absorbed_light_that_frees_the_carrier_eV": {"HSE06": 5.29, "DD-r²SCAN": 5.7, "HISS": 6.06, "r²SCAN": 4.37}, "doubts_on_the_cross_section": "In HSE06 the capture releases over three times its relaxation energy, where one vibration gives far too little, and other routes usually take over.", "direct_multiphonon_cross_section_at_300_K_cm²": {"HSE06": "under 1e-24", "DD-r²SCAN": "under 1e-24", "HISS": "under 1e-24", "r²SCAN": 4.8e-24}, "in_HSE06": {"coupling_eV_per_u½Å": 0.013, "coupling_taken_at": "Al_Zr–v_O(+1)", "Sommerfeld_factor_at_300_K": 1.0}}, "agreement_between_methods": {"the_level_lies": {"in the gap's upper half": "HSE06, DD-r²SCAN, HISS and r²SCAN"}, "the_lower_barrier_on_the_curves_is": {"the electron's": "HSE06, DD-r²SCAN, HISS and r²SCAN"}, "the_electron's_capture_is": {"inverted": "HSE06, DD-r²SCAN, HISS and r²SCAN"}, "the_hole's_capture_is": {"inverted": "HSE06, DD-r²SCAN, HISS and r²SCAN"}, "range_of_λ_among_the_hybrids_as_percent_of_its_mean": 8}, "atoms_in_HSE06": {"orbital_that_takes_the_carrier": "By Löwdin's projections at x = 0.5 and one k-point, which can make like atoms differ, it has 40% on Zr1 (mostly d), 19% on Hf1 (mostly d) and 15% on Hf2 (mostly d), and 4% on the half of the atoms that is furthest from the defect.", "bonds_and_near_distances_that_change_most_Å_from_+1_to_0": ["O12–Zr1 2.724 → 3.148", "Hf1–Zr1 3.870 → 3.518", "Hf2–Zr1 3.708 → 3.438", "Hf1–Hf2 3.798 → 3.616", "Hf2–O11 2.929 → 3.082", "O10–Zr1 2.022 → 2.148", "Zr2–O9 2.237 → 2.158", "Zr3–O8 2.131 → 2.058", "Hf3–O9 2.208 → 2.138"], "shortest_distances_between_a_vacancy's_neighbours_Å": ["Hf–Zr 3.71 → 3.44 (3.42 in the perfect crystal)", "Hf–Zr 3.87 → 3.52 (3.48 in the perfect crystal)", "Hf–Al 3.71 → 3.68 (3.48 in the perfect crystal)", "Hf–Hf 3.80 → 3.62 (3.53 in the perfect crystal)", "Al–Zr 3.98 → 3.80 (3.54 in the perfect crystal)", "Hf–Al 4.24 → 4.17 (3.91 in the perfect crystal)"], "columns": "atom | place at x = 0, in Å from the defect's middle | move to x = 1, in Å | moments at x = 0 and 1, in μB | Bader charges likewise", "nearest_atoms": ["Al1 | -0.87 0.57 0.70 | 0.00 0.00 0.01 | 0.00 0.02 | 2.59 2.59", "O1 | 0.15 1.93 -0.14 | -0.01 0.00 0.01 | 0.00 0.00 | -1.49 -1.49", "O2 | -1.27 1.43 2.35 | -0.01 0.01 0.01 | 0.00 0.00 | -1.47 -1.47", "O3 | -1.34 -0.64 -0.69 | -0.04 -0.01 0.01 | 0.00 0.01 | -1.48 -1.49", "O5 | 0.63 -0.56 1.55 | -0.04 0.05 0.04 | 0.00 0.02 | -1.47 -1.49", "O6 | -1.99 -0.87 1.80 | -0.01 -0.01 0.01 | 0.00 0.00 | -1.43 -1.43", "O7 | 0.70 -0.55 -2.94 | -0.02 0.01 -0.13 | 0.00 0.03 | -1.41 -1.42", "Hf1 | 2.38 0.53 -2.02 | -0.07 -0.08 0.04 | 0.00 0.21 | 2.74 2.62", "O8 | 0.28 -2.83 -0.17 | -0.09 -0.07 0.00 | 0.00 0.03 | -1.38 -1.39", "Zr1 | 2.06 -2.12 0.79 | -0.10 0.17 -0.21 | 0.00 0.36 | 2.73 2.38", "O9 | 3.35 -0.96 -0.70 | 0.15 0.02 0.00 | 0.00 0.03 | -1.42 -1.41", "O10 | 1.33 -2.94 2.48 | 0.01 0.03 -0.09 | 0.00 0.01 | -1.36 -1.38", "Zr2 | 4.54 0.44 0.58 | 0.02 -0.01 0.01 | 0.00 0.01 | 2.75 2.74", "O11 | -2.37 -3.48 -0.29 | -0.06 -0.05 0.05 | 0.00 0.00 | -1.38 -1.38", "Hf3 | 4.86 -1.94 -1.97 | 0.03 -0.01 0.00 | 0.00 0.01 | 2.79 2.78", "Zr3 | -0.70 -4.58 0.57 | -0.01 -0.02 0.01 | 0.00 0.01 | 2.75 2.74", "O12 | 3.88 -3.51 2.27 | 0.09 -0.09 0.10 | 0.00 0.00 | -1.39 -1.38"]}, "curves_in_HSE06": {"columns": "x | Q in u½Å | the cell's energy in eV above its own minimum, of Al_Zr–v_O(+1) | of Al_Zr–v_O(0). Brackets mark a point that the curve leaves out, as one charge's electrons are changing their state there or before it, and a dash one that wasn't obtained.", "points": ["-1.52 | -6.21 | 2.641 | –", "-1.15 | -4.69 | 1.425 | –", "-0.77 | -3.14 | 0.613 | –", "-0.38 | -1.54 | 0.142 | (1.599)", "0.00 | 0.00 | 0.000 | 1.015", "0.25 | 1.02 | 0.062 | 0.607", "0.50 | 2.05 | 0.249 | 0.283", "0.75 | 3.07 | 0.562 | 0.074", "1.00 | 4.09 | 1.008 | 0.000", "1.35 | 5.52 | 1.859 | 0.155", "1.68 | 6.88 | 2.929 | 0.614", "2.35 | 9.64 | 5.937 | 2.611"]}, "host_crystal": {"primitive_cell_Å": ["0.0000 5.0511 0.0000", "-0.0077 0.0000 5.0781", "5.2654 0.0000 -0.0080"], "supercell_matrix": [[-2, 1, -1], [1, -2, -1], [-1, -2, 1]], "nearest_image_Å": 12.5, "means_over_directions_in_r²SCAN": {"optical_permittivity": 4.88, "static_permittivity": 23.6, "mean_longitudinal_optical_phonon_meV": 83}, "masses_of_one_band_and_valley_in_HSE06": {"electron": {"density_of_states": 1.8, "harmonic_mean": 1.8}, "hole": {"density_of_states": 2.5, "harmonic_mean": 1.7}}}, "notes_on_the_results": {"notes_with_values_in_HSE06_unless_they_name_another_method": ["This Al_Zr–v_O(+1) lies 0.13 eV above the lowest that was found at that charge, which lies on site 1 of O's 4 kinds (1 Hf and 2 Zr at a mean 2.11 Å in the crystal). The level between the two charges' lowest states, which needs a change of site, is at 4.12 eV from the valence band's edge."]}, "run_times": ["HSE06 relaxation and search for lower electronic states in our DFT code, 4 runs (143 atoms): 27 to 33 s each on one H100.", "HSE06 in our DFT code: both charges' relaxations, the points of both curves, and the searches for lower electronic states (143 atoms): 230 s on one H100.", "HSE06 relaxation of the perfect supercell, and band edges in the primitive cell, in our DFT code (144 atoms): 24 s on one H200.", "HSE06 electron–phonon couplings with the band edges in our DFT code (143 atoms): 140 s on one H100.", "DD-r²SCAN in our DFT code: both charges' relaxations, the points of both curves, and the searches for lower electronic states (143 atoms): 221 s on one H100.", "DD-r²SCAN relaxation of the perfect supercell, and band edges in the primitive cell, in our DFT code (144 atoms): 24 s on one H200.", "HISS in our DFT code: both charges' relaxations, the points of both curves, and the searches for lower electronic states (143 atoms): 334 s on one H100.", "HISS relaxation of the perfect supercell, and band edges in the primitive cell, in our DFT code (144 atoms): 34 s on one H200.", "r²SCAN in our DFT code: both charges' relaxations, the points of both curves, and the searches for lower electronic states (143 atoms): 913 s on 32 vCPUs (AMD EPYC 9755).", "r²SCAN relaxation of the perfect supercell, and band edges in the primitive cell, in our DFT code (144 atoms): 17 s on 32 vCPUs (AMD EPYC)."]}